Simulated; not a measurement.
{"series": "Core levels after adsorption of SiMe2(NMe2)2 on hydroxylated amorphous oxides", "what_changes": "the oxide", "about": "These values are gathered from the members' own records, and the series may have further members that aren't given here. A pair of members is compared in the methods that have both. The methods disagree on it if two put it in opposite orders, each by more than any stated margin, and it's otherwise too close to tell if one is within that margin. Signs are counted likewise. A percentage is null where the mean size is within the margin. Agreement between methods doesn't show that they're right.", "quantities": [{"quantity": "Si 2p3/2 binding energy from the clean face's vacuum level, in eV", "methods_and_checks": ["Plane-wave PAW DFT in VASP 6.6.1, as the difference of total energies with and without a core hole, corrected on a surface for the hole's periodic images. Each functional takes the same structure, which r²SCAN+rVV10 in our DFT code relaxed, mostly from a learned potential's proposal. Each element's binding energies are tied to one measured line, so the functionals' agreement on their size shows little, and it's their changes between members that test them. The runs have a frozen core, and on our test molecules r²SCAN's 2p shifts of Al, Si, P and S were on average 6 to 7% larger than all-electron PySCF's, by up to 0.6 eV, and some metals' were off by as large a share or more. A small shift whose initial- and final-state parts nearly cancel can be off by a larger one. A member with unlike atoms of an element gives the sort that its note names. Unless the quantity names an element, that atom can be of another element from one member to the next, as the one that binds comes first. Outside metals each face has its own zero, its vacuum level, so a change of binding energy between faces includes that of their potentials, and spectra wouldn't show it as it stands. Members can differ in their site and coverage, and their own records have the known errors."], "members": [{"member": "amorphous Al₂O₃ with 7.2 OH per nm²", "note": "2p3/2 of Si in SiMe2(NMe2)2, bonded to 2 N and 2 C; its sort is unchecked against measurements", "r²SCAN": 106.93, "HSE06": 106.99, "PBEsol": 106.82}, {"member": "amorphous SiO₂ with 4.1 OH per nm²", "note": "2p3/2 of Si in SiMe2(NMe2)2 (which has no bond to the surface), bonded to 2 N and 2 C; its sort is unchecked against measurements", "r²SCAN": 106.87, "HSE06": 106.91, "PBEsol": 106.81}, {"member": "amorphous InGaZnO₄ with 6.9 OH per nm²", "note": "2p3/2 of Si in SiMe2(NMe2)2, bonded to 2 N and 2 C; its sort is unchecked against measurements", "r²SCAN": 106.08, "HSE06": 106.14, "PBEsol": 106.0}, {"member": "amorphous HfO₂ with 6.7 OH per nm²", "note": "2p3/2 of Si in SiMe2(NMe2)2, bonded to 2 N and 2 C; its sort is unchecked against measurements", "r²SCAN": 105.57, "HSE06": 105.62, "PBEsol": 105.46}], "agreement": {"margin": 0.1, "all methods": {"on_each_member's_sign": {"agree": 4, "disagree": 0}, "on_each_pair's_order": {"agree": 5, "disagree": 0, "too_close_to_tell": 1}}, "HSE06 against r²SCAN": {"on_each_member's_sign": {"agree": 4, "disagree": 0}, "on_each_pair's_order": {"agree": 5, "disagree": 0, "too_close_to_tell": 1}, "mean_difference": 0.0525, "mean_absolute_difference_as_percent_of_the_mean_size": 0.0, "mean_absolute_difference_in_changes_between_members_as_percent_of_their_mean_size": 1.4}, "PBEsol against r²SCAN": {"on_each_member's_sign": {"agree": 4, "disagree": 0}, "on_each_pair's_order": {"agree": 5, "disagree": 0, "too_close_to_tell": 1}, "mean_difference": -0.09, "mean_absolute_difference_as_percent_of_the_mean_size": 0.1, "mean_absolute_difference_in_changes_between_members_as_percent_of_their_mean_size": 3.7}}}, {"quantity": "shift from free SiMe2(NMe2)2's Si bonded to 2 N and 2 C, in eV", "methods_and_checks": ["Plane-wave PAW DFT in VASP 6.6.1, as the difference of total energies with and without a core hole, corrected on a surface for the hole's periodic images. Each functional takes the same structure, which r²SCAN+rVV10 in our DFT code relaxed, mostly from a learned potential's proposal. Each element's binding energies are tied to one measured line, so the functionals' agreement on their size shows little, and it's their changes between members that test them. The runs have a frozen core, and on our test molecules r²SCAN's 2p shifts of Al, Si, P and S were on average 6 to 7% larger than all-electron PySCF's, by up to 0.6 eV, and some metals' were off by as large a share or more. A small shift whose initial- and final-state parts nearly cancel can be off by a larger one. A member with unlike atoms of an element gives the sort that its note names. Unless the quantity names an element, that atom can be of another element from one member to the next, as the one that binds comes first. Outside metals each face has its own zero, its vacuum level, so a change of binding energy between faces includes that of their potentials, and spectra wouldn't show it as it stands. Members can differ in their site and coverage, and their own records have the known errors."], "members": [{"member": "amorphous Al₂O₃ with 7.2 OH per nm²", "note": "2p3/2 of Si in SiMe2(NMe2)2, bonded to 2 N and 2 C; counted from free SiMe2(NMe2)2's Si bonded to 2 N and 2 C; its sort is unchecked against measurements", "r²SCAN": 0.99, "HSE06": 1.02, "PBEsol": 0.92}, {"member": "amorphous SiO₂ with 4.1 OH per nm²", "note": "2p3/2 of Si in SiMe2(NMe2)2 (which has no bond to the surface), bonded to 2 N and 2 C; counted from free SiMe2(NMe2)2's Si bonded to 2 N and 2 C; its sort is unchecked against measurements", "r²SCAN": 0.93, "HSE06": 0.94, "PBEsol": 0.91}, {"member": "amorphous InGaZnO₄ with 6.9 OH per nm²", "note": "2p3/2 of Si in SiMe2(NMe2)2, bonded to 2 N and 2 C; counted from free SiMe2(NMe2)2's Si bonded to 2 N and 2 C; its sort is unchecked against measurements", "r²SCAN": 0.14, "HSE06": 0.17, "PBEsol": 0.09}, {"member": "amorphous HfO₂ with 6.7 OH per nm²", "note": "2p3/2 of Si in SiMe2(NMe2)2, bonded to 2 N and 2 C; counted from free SiMe2(NMe2)2's Si bonded to 2 N and 2 C; its sort is unchecked against measurements", "r²SCAN": -0.37, "HSE06": -0.35, "PBEsol": -0.44}], "agreement": {"margin": 0.1, "all methods": {"on_each_member's_sign": {"agree": 3, "disagree": 0, "too_close_to_tell": 1}, "on_each_pair's_order": {"agree": 5, "disagree": 0, "too_close_to_tell": 1}}, "HSE06 against r²SCAN": {"on_each_member's_sign": {"agree": 4, "disagree": 0}, "on_each_pair's_order": {"agree": 5, "disagree": 0, "too_close_to_tell": 1}, "mean_difference": 0.0225, "mean_absolute_difference_as_percent_of_the_mean_size": 3.7, "mean_absolute_difference_in_changes_between_members_as_percent_of_their_mean_size": 1.4}, "PBEsol against r²SCAN": {"on_each_member's_sign": {"agree": 3, "disagree": 0, "too_close_to_tell": 1}, "on_each_pair's_order": {"agree": 5, "disagree": 0, "too_close_to_tell": 1}, "mean_difference": -0.0525, "mean_absolute_difference_as_percent_of_the_mean_size": 8.6, "mean_absolute_difference_in_changes_between_members_as_percent_of_their_mean_size": 3.5}}}, {"quantity": "N 1s binding energy from the clean face's vacuum level, in eV", "methods_and_checks": ["Plane-wave PAW DFT in VASP 6.6.1, as the difference of total energies with and without a core hole, corrected on a surface for the hole's periodic images. Each functional takes the same structure, which r²SCAN+rVV10 in our DFT code relaxed, mostly from a learned potential's proposal. Each element's binding energies are tied to one measured line, so the functionals' agreement on their size shows little, and it's their changes between members that test them. The runs have a frozen core, and on our test molecules r²SCAN's 2p shifts of Al, Si, P and S were on average 6 to 7% larger than all-electron PySCF's, by up to 0.6 eV, and some metals' were off by as large a share or more. A small shift whose initial- and final-state parts nearly cancel can be off by a larger one. A member with unlike atoms of an element gives the sort that its note names. Unless the quantity names an element, that atom can be of another element from one member to the next, as the one that binds comes first. Outside metals each face has its own zero, its vacuum level, so a change of binding energy between faces includes that of their potentials, and spectra wouldn't show it as it stands. Members can differ in their site and coverage, and their own records have the known errors."], "members": [{"member": "amorphous Al₂O₃ with 7.2 OH per nm²", "note": "1s of N in SiMe2(NMe2)2, bonded to 2 C and Si, and to Al of the surface; its sort is unchecked against measurements", "r²SCAN": 405.06, "HSE06": 405.18, "PBEsol": 405.12}, {"member": "amorphous SiO₂ with 4.1 OH per nm²", "note": "1s of N in SiMe2(NMe2)2 (which has no bond to the surface), bonded to 2 C and Si; its sort is unchecked against measurements", "r²SCAN": 404.67, "HSE06": 404.72, "PBEsol": 404.81}, {"member": "amorphous InGaZnO₄ with 6.9 OH per nm²", "note": "1s of N in SiMe2(NMe2)2, bonded to 2 C and Si, and to Zn of the surface; its sort is unchecked against measurements", "r²SCAN": 404.03, "HSE06": 404.1, "PBEsol": 404.12}, {"member": "amorphous HfO₂ with 6.7 OH per nm²", "note": "1s of N in SiMe2(NMe2)2, bonded to 2 C and Si, and to Hf of the surface; its sort is unchecked against measurements", "r²SCAN": 403.31, "HSE06": 403.38, "PBEsol": 403.37}], "agreement": {"margin": 0.1, "all methods": {"on_each_member's_sign": {"agree": 4, "disagree": 0}, "on_each_pair's_order": {"agree": 6, "disagree": 0}}, "HSE06 against r²SCAN": {"on_each_member's_sign": {"agree": 4, "disagree": 0}, "on_each_pair's_order": {"agree": 6, "disagree": 0}, "mean_difference": 0.0775, "mean_absolute_difference_as_percent_of_the_mean_size": 0.0, "mean_absolute_difference_in_changes_between_members_as_percent_of_their_mean_size": 3.6}, "PBEsol against r²SCAN": {"on_each_member's_sign": {"agree": 4, "disagree": 0}, "on_each_pair's_order": {"agree": 6, "disagree": 0}, "mean_difference": 0.0875, "mean_absolute_difference_as_percent_of_the_mean_size": 0.0, "mean_absolute_difference_in_changes_between_members_as_percent_of_their_mean_size": 4.6}}}, {"quantity": "shift from free SiMe2(NMe2)2's N bonded to 2 C and Si, in eV", "methods_and_checks": ["Plane-wave PAW DFT in VASP 6.6.1, as the difference of total energies with and without a core hole, corrected on a surface for the hole's periodic images. Each functional takes the same structure, which r²SCAN+rVV10 in our DFT code relaxed, mostly from a learned potential's proposal. Each element's binding energies are tied to one measured line, so the functionals' agreement on their size shows little, and it's their changes between members that test them. The runs have a frozen core, and on our test molecules r²SCAN's 2p shifts of Al, Si, P and S were on average 6 to 7% larger than all-electron PySCF's, by up to 0.6 eV, and some metals' were off by as large a share or more. A small shift whose initial- and final-state parts nearly cancel can be off by a larger one. A member with unlike atoms of an element gives the sort that its note names. Unless the quantity names an element, that atom can be of another element from one member to the next, as the one that binds comes first. Outside metals each face has its own zero, its vacuum level, so a change of binding energy between faces includes that of their potentials, and spectra wouldn't show it as it stands. Members can differ in their site and coverage, and their own records have the known errors."], "members": [{"member": "amorphous Al₂O₃ with 7.2 OH per nm²", "note": "1s of N in SiMe2(NMe2)2, bonded to 2 C and Si, and to Al of the surface; counted from free SiMe2(NMe2)2's N bonded to 2 C and Si; its sort is unchecked against measurements", "r²SCAN": 1.4, "HSE06": 1.5, "PBEsol": 1.31}, {"member": "amorphous SiO₂ with 4.1 OH per nm²", "note": "1s of N in SiMe2(NMe2)2 (which has no bond to the surface), bonded to 2 C and Si; counted from free SiMe2(NMe2)2's N bonded to 2 C and Si; its sort is unchecked against measurements", "r²SCAN": 1.02, "HSE06": 1.04, "PBEsol": 0.99}, {"member": "amorphous InGaZnO₄ with 6.9 OH per nm²", "note": "1s of N in SiMe2(NMe2)2, bonded to 2 C and Si, and to Zn of the surface; counted from free SiMe2(NMe2)2's N bonded to 2 C and Si; its sort is unchecked against measurements", "r²SCAN": 0.38, "HSE06": 0.42, "PBEsol": 0.3}, {"member": "amorphous HfO₂ with 6.7 OH per nm²", "note": "1s of N in SiMe2(NMe2)2, bonded to 2 C and Si, and to Hf of the surface; counted from free SiMe2(NMe2)2's N bonded to 2 C and Si; its sort is unchecked against measurements", "r²SCAN": -0.34, "HSE06": -0.3, "PBEsol": -0.44}], "agreement": {"margin": 0.1, "all methods": {"on_each_member's_sign": {"agree": 4, "disagree": 0}, "on_each_pair's_order": {"agree": 6, "disagree": 0}}, "HSE06 against r²SCAN": {"on_each_member's_sign": {"agree": 4, "disagree": 0}, "on_each_pair's_order": {"agree": 6, "disagree": 0}, "mean_difference": 0.05, "mean_absolute_difference_as_percent_of_the_mean_size": 6.4, "mean_absolute_difference_in_changes_between_members_as_percent_of_their_mean_size": 4.1}, "PBEsol against r²SCAN": {"on_each_member's_sign": {"agree": 4, "disagree": 0}, "on_each_pair's_order": {"agree": 6, "disagree": 0}, "mean_difference": -0.075, "mean_absolute_difference_as_percent_of_the_mean_size": 9.6, "mean_absolute_difference_in_changes_between_members_as_percent_of_their_mean_size": 3.8}}}, {"quantity": "C 1s binding energy from the clean face's vacuum level, in eV", "methods_and_checks": ["Plane-wave PAW DFT in VASP 6.6.1, as the difference of total energies with and without a core hole, corrected on a surface for the hole's periodic images. Each functional takes the same structure, which r²SCAN+rVV10 in our DFT code relaxed, mostly from a learned potential's proposal. Each element's binding energies are tied to one measured line, so the functionals' agreement on their size shows little, and it's their changes between members that test them. The runs have a frozen core, and on our test molecules r²SCAN's 2p shifts of Al, Si, P and S were on average 6 to 7% larger than all-electron PySCF's, by up to 0.6 eV, and some metals' were off by as large a share or more. A small shift whose initial- and final-state parts nearly cancel can be off by a larger one. A member with unlike atoms of an element gives the sort that its note names. Unless the quantity names an element, that atom can be of another element from one member to the next, as the one that binds comes first. Outside metals each face has its own zero, its vacuum level, so a change of binding energy between faces includes that of their potentials, and spectra wouldn't show it as it stands. Members can differ in their site and coverage, and their own records have the known errors."], "members": [{"member": "amorphous Al₂O₃ with 7.2 OH per nm²", "note": "1s of C in SiMe2(NMe2)2, bonded to 3 H and Si; the mean of 1 at 289.65 and 1 at 290.22 in r²SCAN; its sort is unchecked against measurements", "r²SCAN": 289.94, "HSE06": 289.99, "PBEsol": 289.93}, {"member": "amorphous SiO₂ with 4.1 OH per nm²", "note": "1s of C in SiMe2(NMe2)2 (which has no bond to the surface), bonded to 3 H and N; its sort is unchecked against measurements", "r²SCAN": 291.42, "HSE06": 291.44, "PBEsol": 291.36}, {"member": "amorphous InGaZnO₄ with 6.9 OH per nm²", "note": "1s of C in SiMe2(NMe2)2, bonded to 3 H and N; its sort is unchecked against measurements", "r²SCAN": 290.57, "HSE06": 290.61, "PBEsol": 290.48}, {"member": "amorphous HfO₂ with 6.7 OH per nm²", "note": "1s of C in SiMe2(NMe2)2, bonded to 3 H and N; its sort is unchecked against measurements", "r²SCAN": 289.93, "HSE06": 289.97, "PBEsol": 289.82}]}, {"quantity": "shift from free SiMe2(NMe2)2's C bonded to 3 H and Si, in eV", "methods_and_checks": ["Plane-wave PAW DFT in VASP 6.6.1, as the difference of total energies with and without a core hole, corrected on a surface for the hole's periodic images. Each functional takes the same structure, which r²SCAN+rVV10 in our DFT code relaxed, mostly from a learned potential's proposal. Each element's binding energies are tied to one measured line, so the functionals' agreement on their size shows little, and it's their changes between members that test them. The runs have a frozen core, and on our test molecules r²SCAN's 2p shifts of Al, Si, P and S were on average 6 to 7% larger than all-electron PySCF's, by up to 0.6 eV, and some metals' were off by as large a share or more. A small shift whose initial- and final-state parts nearly cancel can be off by a larger one. A member with unlike atoms of an element gives the sort that its note names. Unless the quantity names an element, that atom can be of another element from one member to the next, as the one that binds comes first. Outside metals each face has its own zero, its vacuum level, so a change of binding energy between faces includes that of their potentials, and spectra wouldn't show it as it stands. Members can differ in their site and coverage, and their own records have the known errors."], "members": [{"member": "amorphous Al₂O₃ with 7.2 OH per nm²", "note": "1s of C in SiMe2(NMe2)2, bonded to 3 H and Si; the mean of 1 at 0.08 and 1 at 0.64 in r²SCAN; counted from free SiMe2(NMe2)2's C bonded to 3 H and Si; its sort is unchecked against measurements", "r²SCAN": 0.36, "HSE06": 0.39, "PBEsol": 0.29}, {"member": "amorphous SiO₂ with 4.1 OH per nm²", "note": "1s of C in SiMe2(NMe2)2 (which has no bond to the surface), bonded to 3 H and Si; counted from free SiMe2(NMe2)2's C bonded to 3 H and Si; its sort is unchecked against measurements", "r²SCAN": 0.73, "HSE06": 0.73, "PBEsol": 0.69}, {"member": "amorphous InGaZnO₄ with 6.9 OH per nm²", "note": "1s of C in SiMe2(NMe2)2, bonded to 3 H and Si; counted from free SiMe2(NMe2)2's C bonded to 3 H and Si; its sort is unchecked against measurements", "r²SCAN": -0.48, "HSE06": -0.45, "PBEsol": -0.53}, {"member": "amorphous HfO₂ with 6.7 OH per nm²", "note": "1s of C in SiMe2(NMe2)2, bonded to 3 H and Si; counted from free SiMe2(NMe2)2's C bonded to 3 H and Si; its sort is unchecked against measurements", "r²SCAN": -0.92, "HSE06": -0.9, "PBEsol": -0.99}], "agreement": {"margin": 0.1, "all methods": {"on_each_member's_sign": {"agree": 4, "disagree": 0}, "on_each_pair's_order": {"agree": 6, "disagree": 0}}, "HSE06 against r²SCAN": {"on_each_member's_sign": {"agree": 4, "disagree": 0}, "on_each_pair's_order": {"agree": 6, "disagree": 0}, "mean_difference": 0.02, "mean_absolute_difference_as_percent_of_the_mean_size": 3.2, "mean_absolute_difference_in_changes_between_members_as_percent_of_their_mean_size": 1.7}, "PBEsol against r²SCAN": {"on_each_member's_sign": {"agree": 4, "disagree": 0}, "on_each_pair's_order": {"agree": 6, "disagree": 0}, "mean_difference": -0.0575, "mean_absolute_difference_as_percent_of_the_mean_size": 9.2, "mean_absolute_difference_in_changes_between_members_as_percent_of_their_mean_size": 1.9}}}, {"quantity": "shift from free SiMe2(NMe2)2's C bonded to 3 H and N, in eV", "methods_and_checks": ["Plane-wave PAW DFT in VASP 6.6.1, as the difference of total energies with and without a core hole, corrected on a surface for the hole's periodic images. Each functional takes the same structure, which r²SCAN+rVV10 in our DFT code relaxed, mostly from a learned potential's proposal. Each element's binding energies are tied to one measured line, so the functionals' agreement on their size shows little, and it's their changes between members that test them. The runs have a frozen core, and on our test molecules r²SCAN's 2p shifts of Al, Si, P and S were on average 6 to 7% larger than all-electron PySCF's, by up to 0.6 eV, and some metals' were off by as large a share or more. A small shift whose initial- and final-state parts nearly cancel can be off by a larger one. A member with unlike atoms of an element gives the sort that its note names. Unless the quantity names an element, that atom can be of another element from one member to the next, as the one that binds comes first. Outside metals each face has its own zero, its vacuum level, so a change of binding energy between faces includes that of their potentials, and spectra wouldn't show it as it stands. Members can differ in their site and coverage, and their own records have the known errors."], "members": [{"member": "amorphous Al₂O₃ with 7.2 OH per nm²", "note": "1s of C in SiMe2(NMe2)2, bonded to 3 H and N; counted from free SiMe2(NMe2)2's C bonded to 3 H and N; its sort is unchecked against measurements", "r²SCAN": 0.19, "HSE06": 0.24, "PBEsol": 0.12}, {"member": "amorphous SiO₂ with 4.1 OH per nm²", "note": "1s of C in SiMe2(NMe2)2 (which has no bond to the surface), bonded to 3 H and N; counted from free SiMe2(NMe2)2's C bonded to 3 H and N; its sort is unchecked against measurements", "r²SCAN": 0.38, "HSE06": 0.4, "PBEsol": 0.34}, {"member": "amorphous InGaZnO₄ with 6.9 OH per nm²", "note": "1s of C in SiMe2(NMe2)2, bonded to 3 H and N; counted from free SiMe2(NMe2)2's C bonded to 3 H and N; its sort is unchecked against measurements", "r²SCAN": -0.47, "HSE06": -0.44, "PBEsol": -0.54}, {"member": "amorphous HfO₂ with 6.7 OH per nm²", "note": "1s of C in SiMe2(NMe2)2, bonded to 3 H and N; counted from free SiMe2(NMe2)2's C bonded to 3 H and N; its sort is unchecked against measurements", "r²SCAN": -1.11, "HSE06": -1.08, "PBEsol": -1.19}], "agreement": {"margin": 0.1, "all methods": {"on_each_member's_sign": {"agree": 4, "disagree": 0}, "on_each_pair's_order": {"agree": 6, "disagree": 0}}, "HSE06 against r²SCAN": {"on_each_member's_sign": {"agree": 4, "disagree": 0}, "on_each_pair's_order": {"agree": 6, "disagree": 0}, "mean_difference": 0.0325, "mean_absolute_difference_as_percent_of_the_mean_size": 6.0, "mean_absolute_difference_in_changes_between_members_as_percent_of_their_mean_size": 1.8}, "PBEsol against r²SCAN": {"on_each_member's_sign": {"agree": 4, "disagree": 0}, "on_each_pair's_order": {"agree": 6, "disagree": 0}, "mean_difference": -0.065, "mean_absolute_difference_as_percent_of_the_mean_size": 12.1, "mean_absolute_difference_in_changes_between_members_as_percent_of_their_mean_size": 2.3}}}, {"quantity": "shift from the substrate's own line, of a surface atom that the species has changed, in eV", "methods_and_checks": ["Plane-wave PAW DFT in VASP 6.6.1, as the difference of total energies with and without a core hole, corrected on a surface for the hole's periodic images. Each functional takes the same structure, which r²SCAN+rVV10 in our DFT code relaxed, mostly from a learned potential's proposal. Each element's binding energies are tied to one measured line, so the functionals' agreement on their size shows little, and it's their changes between members that test them. The runs have a frozen core, and on our test molecules r²SCAN's 2p shifts of Al, Si, P and S were on average 6 to 7% larger than all-electron PySCF's, by up to 0.6 eV, and some metals' were off by as large a share or more. A small shift whose initial- and final-state parts nearly cancel can be off by a larger one. A member with unlike atoms of an element gives the sort that its note names. Unless the quantity names an element, that atom can be of another element from one member to the next, as the one that binds comes first. Outside metals each face has its own zero, its vacuum level, so a change of binding energy between faces includes that of their potentials, and spectra wouldn't show it as it stands. Members can differ in their site and coverage, and their own records have the known errors."], "members": [{"member": "amorphous Al₂O₃ with 7.2 OH per nm²", "note": "2p3/2 of surface Al bonded to 4 O, and to N of the species; its sort is unchecked against measurements", "r²SCAN": 0.77, "HSE06": 0.8, "PBEsol": 0.72}, {"member": "amorphous InGaZnO₄ with 6.9 OH per nm²", "note": "2p3/2 of surface Zn bonded to 3 O, and to N of the species; its sort is unchecked against measurements", "r²SCAN": -0.03, "HSE06": -0.04, "PBEsol": -0.03}, {"member": "amorphous HfO₂ with 6.7 OH per nm²", "note": "4f7/2 of surface Hf bonded to 6 O, and to N of the species; its sort is unchecked against measurements", "r²SCAN": 0.27, "HSE06": 0.3, "PBEsol": 0.23}], "agreement": {"margin": 0.1, "all methods": {"on_each_member's_sign": {"agree": 2, "disagree": 0, "too_close_to_tell": 1}, "on_each_pair's_order": {"agree": 3, "disagree": 0}}, "HSE06 against r²SCAN": {"on_each_member's_sign": {"agree": 2, "disagree": 0, "too_close_to_tell": 1}, "on_each_pair's_order": {"agree": 3, "disagree": 0}, "mean_difference": 0.0167, "mean_absolute_difference_as_percent_of_the_mean_size": 6.5, "mean_absolute_difference_in_changes_between_members_as_percent_of_their_mean_size": 5.0}, "PBEsol against r²SCAN": {"on_each_member's_sign": {"agree": 2, "disagree": 0, "too_close_to_tell": 1}, "on_each_pair's_order": {"agree": 3, "disagree": 0}, "mean_difference": -0.03, "mean_absolute_difference_as_percent_of_the_mean_size": 8.4, "mean_absolute_difference_in_changes_between_members_as_percent_of_their_mean_size": 6.3}}}]}